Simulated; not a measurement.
{"formula": "SrLaMn2O6", "space_group": "I-42m", "property": "plasma frequency and Fermi velocity", "method": {"name": "r²SCAN+U (U = 1.7 eV on Mn)", "program": "The DFT code and BoltzTraP2 26.3.1", "known_error": "In our tests on 28 metals, its plasma frequencies missed the measured ones by 13% in the median and were mostly too high, most of all in the magnets Fe and FeSn, at 1.7 and 2.6 times the measured."}, "notes": ["BoltzTraP2 interpolated the bands from 163 irreducible k-points. The sums over the Fermi surface are at 300 K, without spin–orbit coupling. The plasma frequency is Drude's, unscreened. All electrons are taken to have one mean free path λ, which isn't calculated. Correlations that make electrons heavier are left out.", "These figures depend on the U, and this method can leave a real Mott insulator metallic.", "These are the figures of the magnetic order that is given, and can change much with that order.", "The remaining notes are on the crystal's structure and ground state.", "r²SCAN+U can choose the wrong magnetic order, or give one to a crystal that really has none."], "caution": "The crystal's structure or ground state is in some doubt; see the notes after the results.", "values": {"plasma_frequency_eV": 3.22, "rms_fermi_velocity_1e5_m_per_s": 6.28, "resistivity_times_mean_free_path_1e-16_ohm_m2": 31.6, "lowest_plasma_frequency_eV": 2.99, "highest_plasma_frequency_eV": 3.64, "resistivity_times_mean_free_path_along_best_axis_1e-16_ohm_m2": 28.8, "resistivity_times_mean_free_path_along_worst_axis_1e-16_ohm_m2": 33.2, "spin_polarisation_of_current_percent": 100}, "structure": {"cell": {"a": 5.431, "c": 7.807}, "sites": [["Sr", "2a", 0, 0, 0], ["La", "2b", 0, 0, 0.5], ["Mn", "4d", 0, 0.5, 0.25], ["O", "4c", 0, 0.5, 0], ["O", "8i", 0.2156, 0.2156, 0.2553]], "relaxed_in": "r²SCAN+U (U = 1.7 eV on Mn)", "starting_structure": "a calculated one from the Alexandria database"}, "ground_state": {"method": "r²SCAN+U", "program": "dft", "energy_above_hull_meV_per_atom": 0, "magnetic_order": "ferromagnetic"}, "notes_on_the_results": {"notes": ["The plasma frequency is 2.99 eV in the ab plane and 3.64 along c, with a root mean square of 3.22.", "The resistivity times λ is 33.2 × 10⁻¹⁶ Ω m² in the ab plane and 28.8 along c, with a harmonic mean of 31.6.", "The mean plasma frequency is 3.22 eV for the majority spin and 0.00 eV for the minority spin, which add in squares. In these sums the two spins have 0.12 and 0.00 states per eV and atom. With one relaxation time, the current's spin polarisation is 100%, in favour of the majority spin.", "The remaining notes are on the crystal's structure and ground state.", "The crystal comes out as a metal with its U, which suits insulators: a U favours moments, and an order of charges or orbitals that would open a gap can be missed."]}, "run_times": {"this_property": ["r²SCAN+U single point with band energies, 3 runs (10 atoms, 1,024 k-points, spin-polarised): from 18 s (bands at 66 k-points) to 40 s (bands at 320 k-points) on 16 vCPUs (AMD EPYC), summing to 82 s.", "BoltzTraP2, band interpolation and Boltzmann transport, 2 runs (10 atoms, 2 bands): 9 s (163 irreducible k-points) and 10 s (66 irreducible k-points) on 4 vCPUs (Intel Xeon).", "Together these used 23 vCPU-minutes."]}}